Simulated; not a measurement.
{"formula": "Ba5Dy8Zn4O21", "space_group": "I4/m", "property": "effective masses", "method": {"name": "r²SCAN without spin–orbit coupling or phonons, as the bare bands' conductivity masses, averaged over each edge's carriers at 300 K", "program": "Our DFT code and BoltzTraP2 26.3.1", "known_error": "We have no test with 4f electrons in the core, and in our tests against HSE06 with spin–orbit coupling, r²SCAN's mean masses were 8% off for the electrons of 12 semiconductors and 13% off for the holes of nine, which were mostly too light."}, "notes": ["A carrier's mass is the harmonic mean over directions.", "The distance to the next band is the least at one k-point, among the states within 0.1 eV of the edge.", "Real 4f levels, which are left out, can lie within the gap, and then take the place of a band edge.", "Coordinates of k are in the reciprocal axes of the conventional cell.", "The remaining notes are on the crystal's structure and ground state.", "Dy is calculated as trivalent, with its 4f electrons held in the core, so their moment and levels are left out. Its PAW file is pslibrary's, regenerated with an added f projector that was set by agreement with VASP.", "The gap in r²SCAN is usually too narrow, but the 4f levels that are left out, above all Pr's and Tb's, can really lie inside a wide gap, and make the real one narrower still."], "values": {"electron_mass_mₑ": 2.2, "electron_masses_by_direction_mₑ": {"in the ab plane": 5.8, "along c": 1.0}, "electron_density_of_states_mass_mₑ": 3.2, "effective_density_of_conduction_states_at_300_K_per_cm3": 1.4e+20, "conduction_bottom_at": "zone-boundary point k = (0.5, 0.5, 0)", "distance_to_the_next_conduction_band_eV": 0.26, "hole_mass_mₑ": 1.5, "hole_masses_by_direction_mₑ": {"in the ab plane": 4.9, "along c": 0.61}, "hole_density_of_states_mass_mₑ": 2.2, "effective_density_of_valence_states_at_300_K_per_cm3": 8.2e+19, "valence_top_at": "zone-boundary point k = (1, 0, 0)", "distance_to_the_next_valence_band_eV": 0.01}, "structure": {"cell": {"a": 13.743, "c": 5.701}, "sites": [["Ba", "2a", 0, 0, 0], ["Ba", "8h", 0.1392, 0.4649, 0], ["Dy", "8h", 0.1676, 0.7527, 0], ["Dy", "8h", 0.3571, 0.5881, 0], ["Zn", "8h", 0.0406, 0.2509, 0], ["O", "2b", 0, 0, 0.5], ["O", "8h", 0.037, 0.6284, 0], ["O", "16i", 0.0476, 0.8221, 0.2491], ["O", "16i", 0.1476, 0.2583, 0.2467]], "relaxed_in": "r²SCAN", "starting_structure": "a measured one from the Crystallography Open Database"}, "ground_state": {"method": "r²SCAN", "program": "our DFT code", "energy_above_hull_meV_per_atom": 0, "magnetic_order_without_4f_moments": "none"}, "run_times": {"this_property": ["Our DFT code, r²SCAN single point with band energies, 5 runs (38 atoms, 24 k-points): from 17 s (bands at 28 k-points) to 85 s (bands at 320 k-points) on 16 vCPUs (AMD EPYC), summing to 4.3 min.", "BoltzTraP2, band interpolation and Boltzmann transport (38 atoms, 10 bands, 373 irreducible k-points): 5 s on 4 vCPUs (AMD EPYC).", "Together these used 69 vCPU-minutes."]}}